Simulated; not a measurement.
{"formula": "NaTl3W2O8", "space_group": "P-3m1", "property": "band gap", "method": {"name": "HSE06, without phonons or spin–orbit coupling, but for the values that name the coupling", "program": "dft"}, "notes": ["The change that spin–orbit coupling makes to the gap is from HSE06 made self-consistent with it."], "values": {"band_gap_eV": 4.46, "gap_type": "indirect", "valence_top_at": "Γ", "conduction_bottom_at": "L", "least_direct_gap_eV": 4.83, "least_direct_gap_at": "L", "band_gap_with_spin_orbit_eV": 4.26, "least_direct_gap_with_spin_orbit_eV": 4.63}, "structure": {"cell": {"a": 6.105, "c": 7.78}, "sites": [["Na", "1a", 0, 0, 0], ["Tl", "1b", 0, 0, 0.5], ["Tl", "2d", "1/3", "2/3", 0.1656], ["W", "2d", "1/3", "2/3", 0.7135], ["O", "2d", "1/3", "2/3", 0.4849], ["O", "6i", 0.1749, 0.8251, 0.7922]], "relaxed_in": "r²SCAN", "starting_structure": "a calculated one from the Alexandria database"}, "ground_state": {"method": "r²SCAN", "program": "dft", "energy_above_hull_meV_per_atom": 1, "band_gap_eV": 3.86, "band_gap_with_spin_orbit_eV": 3.64, "magnetic_order": "none"}, "notes_on_the_results": {"on_the_method": {"known_error": "In our tests on 35 oxides of early transition metals to which it gave over 4 eV, HSE06's gap was always wider than the measured one, mostly an edge of absorption, by 1.0 eV on average."}}, "run_times": {"this_property": ["HSE06 single point with band energies, 2 runs (14 atoms, 18 k-points): 6 s (bands at 1 k-point) and 7 s (bands at 2 k-points) on 16 vCPUs (AMD EPYC).", "HSE06+SOC single point with band energies (14 atoms, 18 k-points, bands at 1 k-point): 82 s on 16 vCPUs (Intel Xeon).", "Together these used 25 vCPU-minutes."]}}